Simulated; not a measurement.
{"formula": "KCeP4O12", "space_group": "P2_1/c", "property": "magnetic ground state among collinear orders", "method": {"name": "r²SCAN+U (U = 1 eV on Ce)", "program": "dft", "known_error": "On oxides and halides of Ce and uranium we have tested it on only two measured magnets, which are too few to give its error."}, "notes": ["The moments are spins alone, and a site's is that within a sphere whose radius is about 0.4 of its atom's shortest bond.", "The electrons with a U may settle in several states, and this is the lowest that a search found in this cell. The moment on Ce is the spin alone, without the orbital moment, which opposes the spin and is usually larger.", "In our tests on UO₂, CeO₂ and CeF₃, the gap in r²SCAN+U was about 1 to 3 eV too narrow (against the measured gaps in Chen and Kaltsoyannis, J. Phys. Chem. C 126, 11426, 2022; Lukens et al., Chemical Science, 2023; and Itoh et al., Journal of Luminescence, 2009)."], "caution": "Some of these results are doubtful; see the notes after them.", "values": {"magnetic_order": "ferromagnetic", "kind_of_order_is_decided_in_this_method": false, "net_moment_μB_per_formula_unit": 1.0, "magnetisation_T": 0.046, "site_moments_μB": {"Ce": 0.95}}, "structure": {"cell": {"a": 7.434, "b": 13.29, "c": 12.606, "beta": 126.07}, "sites": [["K", "4e", 0.066, 0.2248, 0.0687], ["Ce", "4e", 0.4679, 0.217, 0.9769], ["P", "4e", 0.012, 0.5978, 0.2458], ["P", "4e", 0.1041, 0.6132, 0.7424], ["P", "4e", 0.3548, 0.6258, 0.1996], ["P", "4e", 0.4549, 0.0889, 0.701], ["O", "4e", 0.0709, 0.5152, 0.8012], ["O", "4e", 0.1045, 0.1398, 0.8874], ["O", "4e", 0.108, 0.6203, 0.1629], ["O", "4e", 0.1906, 0.6026, 0.39], ["O", "4e", 0.1896, 0.1617, 0.3075], ["O", "4e", 0.2039, 0.6899, 0.8485], ["O", "4e", 0.2783, 0.579, 0.7131], ["O", "4e", 0.3448, 0.7073, 0.1153], ["O", "4e", 0.3713, 0.156, 0.5863], ["O", "4e", 0.3755, 0.5225, 0.1429], ["O", "4e", 0.3915, 0.1116, 0.7908], ["O", "4e", 0.4761, 0.1319, 0.1558]], "relaxed_in": "r²SCAN+U (U = 1 eV on Ce)", "starting_structure": "a calculated one from the Materials Project"}, "ground_state": {"method": "r²SCAN+U", "program": "dft", "energy_above_hull_meV_per_atom": 0}, "notes_on_the_results": {"notes": ["The lowest orders that were compared lie within 1 meV per magnetic atom of each other, so in this method the crystal would order only below about 10 K, if at all, unless other pairs of spins couple more strongly.", "The magnetic order is undecided, since the lowest states are too close to rank with confidence. One of them has opposed spins and no net moment, and the values are for another.", "This is the lowest state found from 14 collinear starts. With the full k-points, and relaxed only where that promised a gain, the best other state, in which the share of Ce–Ce pairs that are opposed is all at 5.79 Å, none at 6.37 Å and none at 7.43 Å, lies within 0.1 meV per Ce of it."]}}